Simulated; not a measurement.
{"series": "Films of OsSi (CsCl type) with diffuse faces", "what_changes": "the face and the current's direction", "about": "These values are gathered from the members' own records, and the series may have further members that aren't given here. A pair of members is compared in the methods that have both. The methods disagree on it if two put it in opposite orders, each by more than any stated margin, and it's otherwise too close to tell if one is within that margin. Signs are counted likewise. A percentage is null where the mean size is within the margin. Agreement between methods doesn't show that they're right.", "quantities": [{"quantity": "the resistivity at 10 nm and 295 K, in µΩ cm", "methods_and_checks": ["Plane-wave PAW DFT, on perfect crystals, each at its functional's own 0 K lattice. Each film or square line is a flawless single crystal at 295 K, with the bulk's bands, and with walls that are assumed to scatter every electron diffusely. Grain boundaries, liners, surface states and confinement are left out, so the narrowest widths only show that model's limit. It's solved in the relaxation-time approximation, in which each state takes the transport time of the nearest patch of the Fermi surface in the bulk's full Boltzmann solution for scattering by phonons. A mean is over 192 evenly spread orientations, as for long grains in series. This model passed its lab check on elemental metals' films. With diffuse faces the main method differed from 16 measured rises in resistivity of thin single-crystal films, of 6 elemental metals and nearly all from one laboratory, by 39% on average (12 too low), where our limit for passing is 50%, and gave about half of the one magnet's. It differed from 12 less certain values by a factor of 1.5 on average. An earlier study of this model missed a stricter limit on more films. Lines are unchecked. No compound has a firm check. The indices count a conventional cell whose a, b and c are 2.94, 2.94 and 2.94 Å."], "members": [{"member": "(001), with the current along [100]", "r²SCAN": 9.21, "PBEsol": 8.75, "RPBE": 9.42, "r²SCAN with spin–orbit coupling": 19.3}, {"member": "(001), with the current at right angles to [100]", "r²SCAN": 9.21, "PBEsol": 8.75, "RPBE": 9.42, "r²SCAN with spin–orbit coupling": 19.3}, {"member": "(110), with the current along [001]", "r²SCAN": 9.49, "PBEsol": 9.01, "RPBE": 9.65, "r²SCAN with spin–orbit coupling": 17.2}, {"member": "(110), with the current at right angles to [001]", "r²SCAN": 15.3, "PBEsol": 14.7, "RPBE": 15.4, "r²SCAN with spin–orbit coupling": 16.0}, {"member": "(111), with the current along [10-1]", "r²SCAN": 14.5, "PBEsol": 14.0, "RPBE": 14.6, "r²SCAN with spin–orbit coupling": 16.7}, {"member": "(111), with the current at right angles to [10-1]", "r²SCAN": 14.5, "PBEsol": 14.0, "RPBE": 14.6, "r²SCAN with spin–orbit coupling": 16.7}], "agreement": {"margin": 0.1, "all methods": {"on_each_member's_sign": {"agree": 6, "disagree": 0}, "on_each_pair's_order": {"agree": 0, "disagree": 13, "too_close_to_tell": 2}}, "PBEsol against r²SCAN": {"on_each_member's_sign": {"agree": 6, "disagree": 0}, "on_each_pair's_order": {"agree": 13, "disagree": 0, "too_close_to_tell": 2}, "mean_difference": -0.5, "mean_absolute_difference_as_percent_of_the_mean_size": 4.2, "mean_absolute_difference_in_changes_between_members_as_percent_of_their_mean_size": 1.6}, "RPBE against r²SCAN": {"on_each_member's_sign": {"agree": 6, "disagree": 0}, "on_each_pair's_order": {"agree": 13, "disagree": 0, "too_close_to_tell": 2}, "mean_difference": 0.147, "mean_absolute_difference_as_percent_of_the_mean_size": 1.2, "mean_absolute_difference_in_changes_between_members_as_percent_of_their_mean_size": 1.8}, "r²SCAN with spin–orbit coupling against r²SCAN": {"on_each_member's_sign": {"agree": 6, "disagree": 0}, "on_each_pair's_order": {"agree": 0, "disagree": 13, "too_close_to_tell": 2}, "mean_difference": 5.5, "mean_absolute_difference_as_percent_of_the_mean_size": 45.7, "mean_absolute_difference_in_changes_between_members_as_percent_of_their_mean_size": 148.3}}}]}